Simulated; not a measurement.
{"film": "organosilicate glass (SiCOH) with two methyl groups to three Si", "gas": "NH₃", "bond": "Si–O", "reaction": "Si–O + NH₃ → Si–NH₂ + H–O", "method": "Plane-wave PAW DFT in VASP 6.6.1, at Γ, in fixed periodic cells with one molecule and no spin. The learned potential PET-MAD, with D3(BJ), proposed paths from each bond's roomiest sides, chose the bonds that DFT repeats, and chose the optimiser's steps. r²SCAN+rVV10 converged every minimum and saddle on its own forces at 400 eV, and relaxed down both sides of each saddle. Vibrations, and the energies that an outcome or a doubt quotes, are also at those settings. The other energies are single points at those structures, at 600 eV and with harder PAW datasets for most non-metals, in r²SCAN+rVV10, r²SCAN, rev-vdW-DF2 and PBE0-D3(BJ), of which the last three may prefer other structures. The top and the products were also tried as a triplet and with opposed spins, in r²SCAN+rVV10.", "cells": "The film is modelled by 5 periodic cells, with no surface, which were chosen from 12 for a low energy and a wide gap. Each was built from chosen groups, with no dangling bond, by Wooten, Winer and Weaire's bond switching on our own rough springs, at a chosen 1.45 g/cm³, so its chemistry is assumed, and a deposited film has more defects. The learned potential PET-MAD-S 1.6 then relaxed each, with or without a brief anneal, and kept whichever of 50 or more local disturbances lowered it, and r²SCAN+rVV10 relaxed it to zero stress. This record uses 3 of them, with their atoms relaxed again in VASP.", "atoms_in_a_cell": {"Si": 27, "C": 18, "O": 45, "H": 54}, "check_against_measurements": "These reactions missed our check against the literature, which is thin, and covers only H₂O and H₂ at Si–O, Ge–O, Si–Si and Si–N. With zero-point energies, r²SCAN+rVV10's lowest energies of reaction were 0.5 to 1.6 eV under four measured enthalpies, in silica, a sodium silicate and amorphous silicon, with one sign right. That mean error of 1.1 eV, or 530% of their size, misses both our first mark of 35% and the looser 0.3 eV that replaced it. Looking afterwards, we found each measured value between our lowest and typical ones, so these quickly made cells' most strained bonds are probably weaker than those that such measurements see. Only two of three measured orders were right, as H₂ came out harder to free from silicon than from its nitride. Two barriers met their mark of 25% on average, which says little: H₂'s release from silicon was 36% too high, and SiO₂'s typical barrier for H₂O matched a value that a model only extrapolates from the growth of cracks.", "known_errors": "In 14 such reactions of small molecules, all four functionals put the top too low against CCSD(T), by 0.16 to 0.23 eV on average (12 to 18%). So their agreement doesn't bound the error, and a rate may be 10³ to 10⁴ times too high at 25 °C, though tunnelling would raise the true one. Their energies of reaction were 0.03 to 0.05 eV off (4 to 8%). At 26 bonds in films, none of them a sulphide or selenide, our second DFT code agreed in r²SCAN+rVV10 to about 0.01 eV (1 to 2%). So did a 2×2×2 mesh, but for In₂O₃ and silicon's Si–Si, where it was 0.05 to 0.08 eV higher (3 to 13%). The search can miss the molecule's lowest pose near a bond, which leaves a barrier too low. The rest is by the learned potential. In a cell twice as wide, tops moved by 0.05 eV on average (3%) and products by 0.08 eV (13%), mostly down. The choice of random bonds leaves a typical value unsure by about 0.2 eV (11% of a top, and 27% of an energy of reaction), and a lowest value depends on these cells' few most strained bonds. In eight cases of silicon's compounds with no metal, a search with twice the effort moved no lowest or median top or energy of reaction by over 0.07 eV (7% of their mean size).", "definitions": "The molecule H–Y splits across one of the film's bonds M–X, to give M–Y and X–H. Here M is Si, X is O, and Y is the molecule's N. Energies over the free gas include the strain of making room in a cell of fixed volume, which a surface would spare, and which can outweigh the bonds' own energies in a dense film or for a large molecule. The molecule reacts alone, inside the film. A second molecule, a surface, a charge or a radical can lower the barrier greatly. Other reactions, as where H goes to an atom that isn't bonded to M, weren't searched, and may be easier or end lower. These products too may lie lower once they have moved further apart. The top is the path's highest saddle, and the barrier counts from the lowest minimum found before it, which is usually the intact molecule near the bond or bound to M. Its way through the film to that minimum isn't included, and may be the slower step. The potential also proposed other forms of the molecule and of the products near the path's two ends, and the ways between those and the path weren't followed. The energy of reaction is that of the products' lowest form found. Where the film relaxed lower once the gas was taken away, energies count from that. Rates are for one bond, by harmonic transition-state theory, with no tunnelling or back reaction. Only the molecule, M, X and X's own H vibrate, none more softly than 60 cm⁻¹. A prefactor goes with the barrier as given, and so holds the zero-point term. The rate at 1 bar is the rate once there times the chance that a molecule is there, in equilibrium with an ideal gas, and free energies have each gas at 1 bar. The film needn't last at these temperatures.", "search": "The cells have 270 such bonds. The potential searched 24 at random, and 24 more whose tops or products were their cell's lowest in a quicker look at the rest. At the random ones it found a saddle at 24. Those counts aren't DFT's.", "summary_eV": {"the lowest top over the free gas": {"r²SCAN+rVV10": 0.93, "r²SCAN": 1.13, "rev-vdW-DF2": 0.9, "PBE0-D3(BJ)": 0.98}, "the barrier at the bond with the lowest top": {"r²SCAN+rVV10": 1.34, "r²SCAN": 1.34, "rev-vdW-DF2": 1.27, "PBE0-D3(BJ)": 1.36}, "the lowest energy of reaction": {"r²SCAN+rVV10": 0.05, "r²SCAN": 0.26, "rev-vdW-DF2": 0.0, "PBE0-D3(BJ)": 0.05}, "a typical top over the free gas": {"r²SCAN+rVV10": 1.66, "r²SCAN": 1.88, "rev-vdW-DF2": 1.61, "PBE0-D3(BJ)": 1.71, "note": "It's over 3 bonds."}, "a typical barrier": {"r²SCAN+rVV10": 1.95, "r²SCAN": 1.94, "rev-vdW-DF2": 1.8, "PBE0-D3(BJ)": 1.94, "note": "It's over 3 bonds."}, "a typical energy of reaction": {"r²SCAN+rVV10": 0.63, "r²SCAN": 0.86, "rev-vdW-DF2": 0.69, "PBE0-D3(BJ)": 0.66, "note": "It's over 3 bonds."}}, "methods_agree_on": {"the sign of the lowest energy of reaction": true, "the sign of a typical energy of reaction": true, "the order of the bonds' tops": true, "the order of their energies of reaction": true}, "bonds": [{"cell": 1, "atoms_M_and_X": [5, 51], "chosen_for": "being typical", "outcome": "The path has one saddle. The barrier counts from another minimum of the molecule's, which lies 0.79 eV under the path's start.", "over_the_free_gas_and_the_bare_film_eV": {"before the top": {"r²SCAN+rVV10": -0.25, "r²SCAN": 0.0, "rev-vdW-DF2": -0.16, "PBE0-D3(BJ)": -0.17}, "top": {"r²SCAN+rVV10": 1.69, "r²SCAN": 1.92, "rev-vdW-DF2": 1.59, "PBE0-D3(BJ)": 1.75}, "products": {"r²SCAN+rVV10": 0.7, "r²SCAN": 0.9, "rev-vdW-DF2": 0.75, "PBE0-D3(BJ)": 0.71}}, "barrier_eV": {"r²SCAN+rVV10": 1.93, "r²SCAN": 1.92, "rev-vdW-DF2": 1.75, "PBE0-D3(BJ)": 1.92}, "r²SCAN+rVV10": {"zero-point_energies_to_add_eV": {"before the top": 0.07, "top": 0.01, "products": 0.08}, "top's_imaginary_wavenumber_with_the_rest_of_the_film_held_per_cm": 616, "bare_film": {"M's_neighbours_Å": "O 1.61, O 1.61, O 1.62, O 1.62", "X's_neighbours_Å": "Si 1.61, Si 1.63", "angles_at_X_from_M_degrees": [139], "distances_Å": {"M–X": 1.61}, "Bader_charges": {"M": 3.26, "X": -1.64}, "gap_at_Γ_eV": {"r²SCAN+rVV10": 6.13, "PBE0-D3(BJ)": 7.91}}, "before the top": {"distances_Å": {"M–X": 1.61, "M–Y": 4.08, "Y–H": 1.02, "X–H": 4.12}, "Bader_charges": {"M": 3.26, "X": -1.63, "Y": -1.18, "H": 0.41}, "Y's_neighbours_Å": "H 1.02, H 1.02, H 1.02", "gap_at_Γ_eV": {"r²SCAN+rVV10": 4.61, "PBE0-D3(BJ)": 6.43}}, "top": {"distances_Å": {"M–X": 2.37, "M–Y": 1.81, "Y–H": 1.16, "X–H": 1.35}, "Bader_charges": {"M": 3.22, "X": -1.51, "Y": -1.51, "H": 0.57}, "gap_at_Γ_eV": {"r²SCAN+rVV10": 5.39, "PBE0-D3(BJ)": 7.25}}, "products": {"distances_Å": {"M–X": 4.07, "M–Y": 1.7, "Y–H": 1.93, "X–H": 0.98}, "Bader_charges": {"M": 3.23, "X": -1.47, "Y": -1.63, "H": 0.64}, "Y's_neighbours_Å": "H 1.01, H 1.02, Si 1.70", "gap_at_Γ_eV": {"r²SCAN+rVV10": 5.7, "PBE0-D3(BJ)": 7.54}}, "atoms_about_M_at_the_top_Å": "Si(M) 0.00 0.00 0.00; O 1.31 -0.31 0.89; O 0.27 0.24 -1.58; O -0.52 1.48 0.50; N(Y) -1.45 -0.94 0.53; H(H) -0.91 -1.94 0.27; O(X) 0.12 -2.30 -0.52; H -1.75 -0.74 1.48; H -2.26 -0.84 -0.08; H -0.17 -1.64 2.76; Si -0.52 -3.04 -1.78; O -0.44 -2.09 -3.12; H 1.34 -2.96 1.96; H -1.75 -1.10 3.40; O -2.15 -3.21 -1.51; C 0.35 -4.62 -2.21; H 0.74 -5.11 -1.32", "rates": {"25 °C": {"log10_prefactor_per_s": 12.7, "log10_rate_once_there_per_s": -20.0, "log10_rate_at_1_bar_per_s": -23.6, "its_range_over_the_methods": [-27.5, -22.1], "free_energy_of_reaction_eV": 1.22}, "400 °C": {"log10_prefactor_per_s": 11.8, "log10_rate_once_there_per_s": -2.6, "log10_rate_at_1_bar_per_s": -7.8, "its_range_over_the_methods": [-9.5, -7.1], "free_energy_of_reaction_eV": 1.82}, "900 °C": {"log10_prefactor_per_s": 11.6, "log10_rate_once_there_per_s": 3.3, "log10_rate_at_1_bar_per_s": -2.2, "its_range_over_the_methods": [-3.2, -1.8], "free_energy_of_reaction_eV": 2.56}}}}, {"cell": 2, "atoms_M_and_X": [9, 62], "chosen_for": "low products", "outcome": "The path has one saddle. With the rest of the film held, the reacting atoms have no unstable vibration at the top, so their softest stands in for it, and any rate is rougher.", "over_the_free_gas_and_the_bare_film_eV": {"before the top": {"r²SCAN+rVV10": 0.32, "r²SCAN": 0.54, "rev-vdW-DF2": 0.35, "PBE0-D3(BJ)": 0.36}, "top": {"r²SCAN+rVV10": 0.99, "r²SCAN": 1.21, "rev-vdW-DF2": 0.87, "PBE0-D3(BJ)": 1.04}, "products": {"r²SCAN+rVV10": 0.05, "r²SCAN": 0.26, "rev-vdW-DF2": 0.0, "PBE0-D3(BJ)": 0.05}}, "barrier_eV": {"r²SCAN+rVV10": 0.67, "r²SCAN": 0.67, "rev-vdW-DF2": 0.52, "PBE0-D3(BJ)": 0.68}, "r²SCAN+rVV10": {"zero-point_energies_to_add_eV": {"before the top": 0.14, "top": 0.07, "products": 0.08}, "bare_film": {"M's_neighbours_Å": "O 1.63, O 1.63, O 1.64, C 1.83", "X's_neighbours_Å": "Si 1.63, Si 1.63", "angles_at_X_from_M_degrees": [138], "distances_Å": {"M–X": 1.63}, "Bader_charges": {"M": 3.15, "X": -1.64}, "gap_at_Γ_eV": {"r²SCAN+rVV10": 6.23, "PBE0-D3(BJ)": 7.97}}, "before the top": {"distances_Å": {"M–X": 1.7, "M–Y": 2.13, "Y–H": 1.02, "X–H": 2.55}, "Bader_charges": {"M": 3.13, "X": -1.64, "Y": -1.32, "H": 0.45}, "Y's_neighbours_Å": "H 1.02, H 1.02, H 1.02, Si 2.13", "gap_at_Γ_eV": {"r²SCAN+rVV10": 5.25, "PBE0-D3(BJ)": 7.0}}, "top": {"distances_Å": {"M–X": 2.38, "M–Y": 1.86, "Y–H": 1.06, "X–H": 1.57}, "Bader_charges": {"M": 3.12, "X": -1.56, "Y": -1.51, "H": 0.57}, "gap_at_Γ_eV": {"r²SCAN+rVV10": 4.91, "PBE0-D3(BJ)": 6.76}}, "products": {"distances_Å": {"M–X": 3.53, "M–Y": 1.73, "Y–H": 1.79, "X–H": 0.99}, "Bader_charges": {"M": 3.11, "X": -1.5, "Y": -1.6, "H": 0.65}, "Y's_neighbours_Å": "H 1.02, H 1.02, Si 1.73", "gap_at_Γ_eV": {"r²SCAN+rVV10": 5.54, "PBE0-D3(BJ)": 7.28}}, "atoms_about_M_at_the_top_Å": "Si(M) 0.00 0.00 0.00; O 0.34 0.56 1.47; O -1.33 -0.91 -0.13; C 1.40 -1.17 -0.35; N(Y) 0.18 1.11 -1.48; H(H) -0.56 1.82 -1.20; O(X) -1.46 1.88 0.08; H -0.09 0.61 -2.34; H 1.53 -1.87 0.48; H 2.35 -0.62 -0.46; H 1.11 1.52 -1.62; H 1.24 -1.75 -1.27; Si -2.65 2.33 1.03; H 0.52 3.58 1.19; O -2.40 1.75 2.56; H 1.97 0.52 -3.61; H -2.19 2.97 -2.01; O -4.08 1.65 0.53; H -1.01 3.28 -3.30; C -2.05 3.43 -2.99; C -2.96 4.15 1.12", "rates": {"25 °C": {"log10_prefactor_per_s": 13.8, "log10_rate_once_there_per_s": 2.5, "log10_rate_at_1_bar_per_s": -13.0, "its_range_over_the_methods": [-16.6, -10.9], "free_energy_of_reaction_eV": 0.58}, "400 °C": {"log10_prefactor_per_s": 13.4, "log10_rate_once_there_per_s": 8.3, "log10_rate_at_1_bar_per_s": -3.1, "its_range_over_the_methods": [-4.7, -2.2], "free_energy_of_reaction_eV": 1.19}, "900 °C": {"log10_prefactor_per_s": 13.2, "log10_rate_once_there_per_s": 10.3, "log10_rate_at_1_bar_per_s": 0.5, "its_range_over_the_methods": [-0.4, 1.0], "free_energy_of_reaction_eV": 1.95}}}}, {"cell": 3, "atoms_M_and_X": [9, 75], "chosen_for": "being typical", "outcome": "The path has one saddle.", "over_the_free_gas_and_the_bare_film_eV": {"before the top": {"r²SCAN+rVV10": -0.41, "r²SCAN": -0.19, "rev-vdW-DF2": -0.31, "PBE0-D3(BJ)": -0.36}, "top": {"r²SCAN+rVV10": 1.59, "r²SCAN": 1.8, "rev-vdW-DF2": 1.5, "PBE0-D3(BJ)": 1.62}, "products": {"r²SCAN+rVV10": 0.63, "r²SCAN": 0.85, "rev-vdW-DF2": 0.65, "PBE0-D3(BJ)": 0.65}}, "barrier_eV": {"r²SCAN+rVV10": 2.0, "r²SCAN": 1.99, "rev-vdW-DF2": 1.81, "PBE0-D3(BJ)": 1.98}, "r²SCAN+rVV10": {"zero-point_energies_to_add_eV": {"before the top": 0.05, "top": 0.0, "products": 0.08}, "top's_imaginary_wavenumber_with_the_rest_of_the_film_held_per_cm": 413, "bare_film": {"M's_neighbours_Å": "O 1.61, O 1.61, O 1.61, O 1.62", "X's_neighbours_Å": "Si 1.61, Si 1.62", "angles_at_X_from_M_degrees": [145], "distances_Å": {"M–X": 1.61}, "Bader_charges": {"M": 3.27, "X": -1.64}, "gap_at_Γ_eV": {"r²SCAN+rVV10": 6.12, "PBE0-D3(BJ)": 7.88}}, "before the top": {"distances_Å": {"M–X": 1.61, "M–Y": 3.29, "Y–H": 1.02, "X–H": 2.9}, "Bader_charges": {"M": 3.28, "X": -1.64, "Y": -1.2, "H": 0.39}, "Y's_neighbours_Å": "H 1.02, H 1.02, H 1.02", "gap_at_Γ_eV": {"r²SCAN+rVV10": 5.05, "PBE0-D3(BJ)": 6.87}}, "top": {"distances_Å": {"M–X": 2.29, "M–Y": 1.83, "Y–H": 1.15, "X–H": 1.33}, "Bader_charges": {"M": 3.23, "X": -1.54, "Y": -1.51, "H": 0.58}, "gap_at_Γ_eV": {"r²SCAN+rVV10": 5.47, "PBE0-D3(BJ)": 7.33}}, "products": {"distances_Å": {"M–X": 3.51, "M–Y": 1.71, "Y–H": 1.79, "X–H": 0.99}, "Bader_charges": {"M": 3.24, "X": -1.49, "Y": -1.63, "H": 0.65}, "Y's_neighbours_Å": "H 1.01, H 1.02, Si 1.71", "gap_at_Γ_eV": {"r²SCAN+rVV10": 5.71, "PBE0-D3(BJ)": 7.54}}, "atoms_about_M_at_the_top_Å": "Si(M) 0.00 0.00 0.00; O -0.53 -0.12 -1.51; O 0.47 1.45 0.53; O 1.42 -0.85 -0.01; N(Y) -0.86 -1.16 1.12; H(H) -1.82 -0.52 1.04; O(X) -2.16 0.63 0.45; H -0.89 -2.11 0.72; H -0.46 -1.23 2.06; Si -3.48 1.43 0.79; H -1.60 -0.43 3.79; O -3.29 3.02 0.49; O -3.88 1.27 2.36; O -4.78 0.94 -0.04", "rates": {"25 °C": {"log10_prefactor_per_s": 12.6, "log10_rate_once_there_per_s": -21.2, "log10_rate_at_1_bar_per_s": -21.8, "its_range_over_the_methods": [-25.3, -20.1], "free_energy_of_reaction_eV": 1.17}, "400 °C": {"log10_prefactor_per_s": 11.7, "log10_rate_once_there_per_s": -3.2, "log10_rate_at_1_bar_per_s": -6.8, "its_range_over_the_methods": [-8.4, -6.1], "free_energy_of_reaction_eV": 1.77}, "900 °C": {"log10_prefactor_per_s": 11.5, "log10_rate_once_there_per_s": 2.9, "log10_rate_at_1_bar_per_s": -1.5, "its_range_over_the_methods": [-2.4, -1.1], "free_energy_of_reaction_eV": 2.52}}}}, {"cell": 3, "atoms_M_and_X": [14, 66], "chosen_for": "a low top", "outcome": "The path has one saddle. The barrier counts from another minimum of the molecule's, which lies 0.14 eV under the path's start.", "over_the_free_gas_and_the_bare_film_eV": {"before the top": {"r²SCAN+rVV10": -0.26, "r²SCAN": -0.02, "rev-vdW-DF2": -0.14, "PBE0-D3(BJ)": -0.2}, "top": {"r²SCAN+rVV10": 0.97, "r²SCAN": 1.2, "rev-vdW-DF2": 0.93, "PBE0-D3(BJ)": 1.03}, "products": {"r²SCAN+rVV10": 0.17, "r²SCAN": 0.38, "rev-vdW-DF2": 0.21, "PBE0-D3(BJ)": 0.17}}, "barrier_eV": {"r²SCAN+rVV10": 1.23, "r²SCAN": 1.22, "rev-vdW-DF2": 1.07, "PBE0-D3(BJ)": 1.23}, "r²SCAN+rVV10": {"zero-point_energies_to_add_eV": {"before the top": 0.08, "top": 0.09, "products": 0.07}, "top's_imaginary_wavenumber_with_the_rest_of_the_film_held_per_cm": 86, "bare_film": {"M's_neighbours_Å": "O 1.62, O 1.63, O 1.64, C 1.83", "X's_neighbours_Å": "Si 1.61, Si 1.64", "angles_at_X_from_M_degrees": [130], "distances_Å": {"M–X": 1.64}, "Bader_charges": {"M": 3.15, "X": -1.63}, "gap_at_Γ_eV": {"r²SCAN+rVV10": 6.12, "PBE0-D3(BJ)": 7.88}}, "before the top": {"distances_Å": {"M–X": 1.64, "M–Y": 3.9, "Y–H": 1.02, "X–H": 3.39}, "Bader_charges": {"M": 3.16, "X": -1.64, "Y": -1.23, "H": 0.41}, "Y's_neighbours_Å": "H 1.02, H 1.02, H 1.02", "gap_at_Γ_eV": {"r²SCAN+rVV10": 4.74, "PBE0-D3(BJ)": 6.55}}, "top": {"distances_Å": {"M–X": 2.37, "M–Y": 1.86, "Y–H": 1.05, "X–H": 1.67}, "Bader_charges": {"M": 3.13, "X": -1.55, "Y": -1.47, "H": 0.56}, "gap_at_Γ_eV": {"r²SCAN+rVV10": 5.07, "PBE0-D3(BJ)": 6.91}}, "products": {"distances_Å": {"M–X": 3.32, "M–Y": 1.73, "Y–H": 1.66, "X–H": 1.01}, "Bader_charges": {"M": 3.12, "X": -1.51, "Y": -1.59, "H": 0.66}, "Y's_neighbours_Å": "H 1.02, H 1.02, Si 1.73", "gap_at_Γ_eV": {"r²SCAN+rVV10": 5.47, "PBE0-D3(BJ)": 7.22}}, "atoms_about_M_at_the_top_Å": "Si(M) 0.00 0.00 0.00; O -1.25 1.02 -0.05; O 1.25 0.35 -0.96; N(Y) -0.67 -1.72 0.16; C 0.70 0.11 1.73; H(H) -1.01 -1.89 -0.82; O(X) -0.86 -0.78 -2.07; H -1.46 -1.74 0.82; H 0.00 -2.43 0.45; H 1.54 -0.58 1.85; H -0.06 -0.15 2.48; H 1.06 1.11 1.96; Si -0.01 -1.31 -3.27; O 1.41 -1.98 -2.75; H -1.56 1.42 -3.15; H -3.23 -0.03 -2.50; O 0.36 -0.21 -4.41; O -0.73 -2.54 -4.12; O -2.83 -4.03 -0.01; O -1.44 -4.22 -2.20", "rates": {"25 °C": {"log10_prefactor_per_s": 11.8, "log10_rate_once_there_per_s": -9.0, "log10_rate_at_1_bar_per_s": -12.8, "its_range_over_the_methods": [-16.6, -12.1], "free_energy_of_reaction_eV": 0.69}, "400 °C": {"log10_prefactor_per_s": 11.6, "log10_rate_once_there_per_s": 2.4, "log10_rate_at_1_bar_per_s": -2.9, "its_range_over_the_methods": [-4.6, -2.7], "free_energy_of_reaction_eV": 1.29}, "900 °C": {"log10_prefactor_per_s": 11.5, "log10_rate_once_there_per_s": 6.3, "log10_rate_at_1_bar_per_s": 0.6, "its_range_over_the_methods": [-0.4, 0.7], "free_energy_of_reaction_eV": 2.04}}}}, {"cell": 3, "atoms_M_and_X": [17, 85], "chosen_for": "a low top", "outcome": "The path has one saddle. The barrier counts from another minimum of the molecule's, which lies 0.60 eV under the path's start.", "over_the_free_gas_and_the_bare_film_eV": {"before the top": {"r²SCAN+rVV10": -0.41, "r²SCAN": -0.2, "rev-vdW-DF2": -0.38, "PBE0-D3(BJ)": -0.38}, "top": {"r²SCAN+rVV10": 0.93, "r²SCAN": 1.13, "rev-vdW-DF2": 0.9, "PBE0-D3(BJ)": 0.98}, "products": {"r²SCAN+rVV10": 0.06, "r²SCAN": 0.25, "rev-vdW-DF2": 0.13, "PBE0-D3(BJ)": 0.06}}, "barrier_eV": {"r²SCAN+rVV10": 1.34, "r²SCAN": 1.34, "rev-vdW-DF2": 1.27, "PBE0-D3(BJ)": 1.36}, "r²SCAN+rVV10": {"zero-point_energies_to_add_eV": {"before the top": 0.05, "top": 0.05, "products": 0.07}, "top's_imaginary_wavenumber_with_the_rest_of_the_film_held_per_cm": 206, "bare_film": {"M's_neighbours_Å": "O 1.61, O 1.63, O 1.63, O 1.63", "X's_neighbours_Å": "Si 1.63, Si 1.65", "angles_at_X_from_M_degrees": [126], "distances_Å": {"M–X": 1.63}, "Bader_charges": {"M": 3.26, "X": -1.64}, "gap_at_Γ_eV": {"r²SCAN+rVV10": 6.12, "PBE0-D3(BJ)": 7.88}}, "before the top": {"distances_Å": {"M–X": 1.63, "M–Y": 3.91, "Y–H": 1.02, "X–H": 3.39}, "Bader_charges": {"M": 3.26, "X": -1.64, "Y": -1.18, "H": 0.4}, "Y's_neighbours_Å": "H 1.02, H 1.02, H 1.02", "gap_at_Γ_eV": {"r²SCAN+rVV10": 4.91, "PBE0-D3(BJ)": 6.72}}, "top": {"distances_Å": {"M–X": 2.39, "M–Y": 1.83, "Y–H": 1.1, "X–H": 1.5}, "Bader_charges": {"M": 3.22, "X": -1.54, "Y": -1.5, "H": 0.57}, "gap_at_Γ_eV": {"r²SCAN+rVV10": 5.21, "PBE0-D3(BJ)": 7.05}}, "products": {"distances_Å": {"M–X": 3.49, "M–Y": 1.72, "Y–H": 1.94, "X–H": 0.98}, "Bader_charges": {"M": 3.23, "X": -1.48, "Y": -1.62, "H": 0.64}, "Y's_neighbours_Å": "H 1.02, H 1.02, Si 1.72", "gap_at_Γ_eV": {"r²SCAN+rVV10": 5.63, "PBE0-D3(BJ)": 7.47}}, "atoms_about_M_at_the_top_Å": "Si(M) 0.00 0.00 0.00; O 0.36 1.07 -1.13; O 1.11 -1.10 0.41; O -1.19 -0.87 -0.72; N(Y) -0.94 0.58 1.46; H(H) -0.06 1.05 1.93; O(X) 1.34 1.32 1.48; H -1.34 -0.20 1.99; H -1.67 1.26 1.26; Si -1.85 -2.33 -0.42; O 0.89 -1.23 3.07; Si 1.67 2.85 1.21; O 1.93 3.10 -0.42; O 0.31 3.74 1.58; C 3.08 3.56 2.15", "rates": {"25 °C": {"log10_prefactor_per_s": 11.1, "log10_rate_once_there_per_s": -11.6, "log10_rate_at_1_bar_per_s": -11.8, "its_range_over_the_methods": [-14.9, -11.1], "free_energy_of_reaction_eV": 0.58}, "400 °C": {"log10_prefactor_per_s": 10.7, "log10_rate_once_there_per_s": 0.6, "log10_rate_at_1_bar_per_s": -2.4, "its_range_over_the_methods": [-4.0, -2.2], "free_energy_of_reaction_eV": 1.16}, "900 °C": {"log10_prefactor_per_s": 10.5, "log10_rate_once_there_per_s": 4.7, "log10_rate_at_1_bar_per_s": 0.8, "its_range_over_the_methods": [0.0, 1.0], "free_energy_of_reaction_eV": 1.88}}}}, {"cell": 3, "atoms_M_and_X": [22, 83], "chosen_for": "being typical", "outcome": "The path has one saddle. The barrier counts from another minimum of the molecule's, which lies 0.04 eV under the path's start. With the rest of the film held, the reacting atoms have no unstable vibration at the top, so their softest stands in for it, and any rate is rougher. The products' lowest form is 0.19 eV under the path's own end.", "over_the_free_gas_and_the_bare_film_eV": {"before the top": {"r²SCAN+rVV10": -0.2, "r²SCAN": 0.02, "rev-vdW-DF2": -0.09, "PBE0-D3(BJ)": -0.16}, "top": {"r²SCAN+rVV10": 1.71, "r²SCAN": 1.93, "rev-vdW-DF2": 1.74, "PBE0-D3(BJ)": 1.76}, "products": {"r²SCAN+rVV10": 0.57, "r²SCAN": 0.81, "rev-vdW-DF2": 0.66, "PBE0-D3(BJ)": 0.62}}, "barrier_eV": {"r²SCAN+rVV10": 1.91, "r²SCAN": 1.91, "rev-vdW-DF2": 1.83, "PBE0-D3(BJ)": 1.92}, "r²SCAN+rVV10": {"zero-point_energies_to_add_eV": {"before the top": 0.06, "top": 0.06, "products": 0.06}, "bare_film": {"M's_neighbours_Å": "O 1.62, O 1.62, O 1.63, C 1.84", "X's_neighbours_Å": "Si 1.61, Si 1.63", "angles_at_X_from_M_degrees": [148], "distances_Å": {"M–X": 1.63}, "Bader_charges": {"M": 3.17, "X": -1.64}, "gap_at_Γ_eV": {"r²SCAN+rVV10": 6.12, "PBE0-D3(BJ)": 7.88}}, "before the top": {"distances_Å": {"M–X": 1.64, "M–Y": 3.62, "Y–H": 1.02, "X–H": 4.2}, "Bader_charges": {"M": 3.16, "X": -1.64, "Y": -1.2, "H": 0.41}, "Y's_neighbours_Å": "H 1.02, H 1.02, H 1.02", "gap_at_Γ_eV": {"r²SCAN+rVV10": 5.13, "PBE0-D3(BJ)": 6.98}}, "top": {"distances_Å": {"M–X": 2.33, "M–Y": 1.87, "Y–H": 1.08, "X–H": 1.53}, "Bader_charges": {"M": 3.13, "X": -1.56, "Y": -1.45, "H": 0.56}, "gap_at_Γ_eV": {"r²SCAN+rVV10": 5.14, "PBE0-D3(BJ)": 7.0}}, "products": {"distances_Å": {"M–X": 3.1, "M–Y": 1.69, "Y–H": 3.55, "X–H": 0.97}, "Bader_charges": {"M": 3.13, "X": -1.49, "Y": -1.64, "H": 0.67}, "Y's_neighbours_Å": "H 1.01, H 1.01, Si 1.69", "gap_at_Γ_eV": {"r²SCAN+rVV10": 4.92, "PBE0-D3(BJ)": 6.71}}, "atoms_about_M_at_the_top_Å": "Si(M) 0.00 0.00 0.00; O 0.89 0.70 1.14; O 0.60 -0.06 -1.50; C -1.55 1.01 -0.14; N(Y) -0.90 -1.51 0.66; H(H) -0.02 -2.13 0.71; O(X) 1.41 -1.84 0.26; H -2.28 0.46 -0.74; H -1.35 -1.33 1.56; H -1.60 -1.86 0.01; H -2.00 1.19 0.84; H -1.40 1.97 -0.63; H 0.14 -3.26 -1.22; Si 2.60 -2.79 0.66; H 0.13 -2.04 3.67; H -1.49 -4.00 -1.07; O 3.89 -1.95 1.26; O 2.13 -3.80 1.90; O 3.11 -3.77 -0.52", "rates": {"25 °C": {"log10_prefactor_per_s": 11.8, "log10_rate_once_there_per_s": -20.5, "log10_rate_at_1_bar_per_s": -24.6, "its_range_over_the_methods": [-28.4, -24.6], "free_energy_of_reaction_eV": 1.08}, "400 °C": {"log10_prefactor_per_s": 11.5, "log10_rate_once_there_per_s": -2.8, "log10_rate_at_1_bar_per_s": -8.1, "its_range_over_the_methods": [-9.8, -8.1], "free_energy_of_reaction_eV": 1.65}, "900 °C": {"log10_prefactor_per_s": 11.3, "log10_rate_once_there_per_s": 3.1, "log10_rate_at_1_bar_per_s": -2.4, "its_range_over_the_methods": [-3.3, -2.4], "free_energy_of_reaction_eV": 2.36}}}}], "run_times": ["r²SCAN+rVV10 relaxation of the film alone, in VASP, 3 runs (144 atoms): 359 to 637 s each on 16 vCPUs (AMD EPYC, Intel Xeon).", "a search for the reaction's paths with the learned potential PET-MAD and D3(BJ), 3 runs (148 atoms): 5,825 to 6,941 s each on 8 vCPUs (AMD EPYC).", "r²SCAN+rVV10 search for the saddle and its two sides, in VASP, with the learned potential PET-MAD choosing the steps, 6 runs (148 atoms): 1,790 to 4,016 s each on 16 vCPUs (AMD EPYC, Intel Xeon).", "r²SCAN+rVV10 relaxation of the products, in VASP, with the learned potential PET-MAD choosing the steps, 6 runs (148 atoms): 275 to 659 s each on 16 vCPUs (AMD EPYC, Intel Xeon).", "single points in r²SCAN+rVV10, then rev-vdW-DF2, then r²SCAN, then PBE0-D3(BJ), in VASP, 22 runs (4 to 148 atoms): 165 to 2,262 s each on 16 vCPUs (AMD EPYC, Intel Xeon).", "r²SCAN+rVV10 vibrations of the reacting atoms, by finite differences, in VASP, 24 runs (144 to 148 atoms): 511 to 2,741 s each on 16 vCPUs (AMD EPYC, Intel Xeon).", "r²SCAN+rVV10 single points with no spin, opposed spins and as a triplet, in VASP, 12 runs (148 atoms): 421 to 2,028 s each on 16 vCPUs (AMD EPYC, Intel Xeon).", "r²SCAN+rVV10 relaxation of the film once the gas is taken out, in VASP, with the learned potential PET-MAD choosing the steps, 6 runs (144 atoms): 456 to 1,133 s each on 16 vCPUs (AMD EPYC, Intel Xeon).", "r²SCAN+rVV10 relaxation and vibrations of the free gas, in VASP (4 atoms): 650 s on 16 vCPUs (Intel Xeon)."]}